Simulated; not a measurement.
{"formula": "VCo3", "space_group": "P6_3/mmc", "property": "relaxed structure and ground state", "method": {"name": "r²SCAN0", "program": "dft", "in_general": "The crystal is relaxed with density functional theory in a plane-wave PAW code, using r²SCAN0, a hybrid of r²SCAN with a quarter of exact exchange, with spin. DFT starts from a learned potential's guess (PET-MAD or PET-OMat) where that lies near the starting structure, and from the starting structure too where the guess goes far. A few collinear magnetic orders are tried wherever a moment survives, and the relaxation keeps the starting symmetry unless such an order lowers it. All this is at 0 K, for perfectly ordered crystals, without zero-point energy, spin–orbit coupling, a Hubbard U or long-range dispersion forces. Here r²SCAN relaxes each crystal first and searches its magnetic orders. r²SCAN0 then relaxes it again on a coarser k-mesh, and its energy is corrected to the usual mesh by the change that r²SCAN shows between the two. In HSE06, where we tested it, that leaves an error of about 2 meV per atom in an insulator, and up to 20 in a metal. Where both functionals give a crystal no moments and a gap of over 0.15 eV, and r²SCAN shows that the coarser mesh displaces its structure, that is corrected in the same way.", "caveats": ["In a magnetic alloy or element, r²SCAN0 has several states of the d orbitals, and one of lower symmetry may lie below this one. In our tests in HSE06 one did in four of eight such metals, by 0.04 to 0.21 eV per atom.", "The hcp Co that was compared keeps the crystal's symmetry. In our tests in HSE06, a state of its d orbitals with lower symmetry lay up to 0.11 eV per atom below that, though still above fcc Co."]}, "notes": ["In a magnetic alloy or element, r²SCAN0 has several states of the d orbitals, and one of lower symmetry may lie below this one. In our tests in HSE06 one did in four of eight such metals, by 0.04 to 0.21 eV per atom.", "r²SCAN0 began from r²SCAN's result, and ran on a coarser k-mesh. Its energy is corrected to the usual mesh by the change that r²SCAN shows between the two, which in a metal leaves it uncertain by 5 to 20 meV per atom.", "The hcp Co that was compared keeps the crystal's symmetry. In our tests in HSE06, a state of its d orbitals with lower symmetry lay up to 0.11 eV per atom below that, though still above fcc Co."], "structure": {"cell": {"a": 5.233, "c": 12.946}, "sites": [["V", "2b", 0, 0, 0.25], ["V", "4f", "1/3", "2/3", 0.0837], ["Co", "6h", 0.5065, 0.013, 0.25], ["Co", "12k", 0.1652, 0.3304, 0.5822]], "relaxed_in": "r²SCAN0", "starting_structure": "a calculated one from the Materials Project", "before_relaxation": {"space_group": "P6_3/mmc", "cell": {"a": 4.924, "c": 12.012}, "sites": [["V", "2b", 0, 0, 0.25], ["V", "4f", "1/3", "2/3", 0.089], ["Co", "6h", 0.5047, 0.0094, 0.25], ["Co", "12k", 0.1662, 0.3324, 0.5825]]}}, "values": {"volume_Å3_per_atom": 12.79, "density_g_per_cm3": 7.39, "formation_energy_eV_per_atom": -0.187, "band_gap_eV": 0.0, "magnetic_order": "ferrimagnetic", "net_spin_moment_μB_per_formula_unit": 2.05, "largest_atomic_spin_moment_μB": 2.54}, "notes_on_the_results": {"notes": ["Relaxed VCo₃: space group P6_3/mmc, 24 atoms in the primitive cell, 12.79 Å³ per atom, 7.39 g/cm³", "Neighbours: V1 has 12 Co (6 at 2.62 and 6 at 2.64 Å) [anticuboctahedron]. V2 has 12 Co (6 at 2.62, 3 at 2.63 and 3 at 2.66 Å) [cuboctahedron]. Co1 has 8 Co (2 at 2.52, 4 at 2.63 and 2 at 2.72 Å) and 4 V (2 at 2.62 and 2 at 2.66 Å) [anticuboctahedron]. Co2 has 8 Co at 2.59 to 2.64 Å and 4 V (2 at 2.62, 1 at 2.63 and 1 at 2.64 Å) [cuboctahedron]. The shortest V–V distance is 3.71 Å.", "Formation energy: −0.187 eV per atom, from bcc V (space group Im-3m, ferromagnetic in the lowest state that our search found in r²SCAN0, unlike the real metal) and hcp Co (space group P6_3/mmc, antiferromagnetic in the lowest state that our search found in r²SCAN0, unlike the real metal).", "Magnetism: ferrimagnetic, with a net moment of 2.05 μB per formula unit (μ₀M = 0.467 T). Spins are parallel out to 2.60 Å, and opposed in all of the Co1–V1 pairs at 2.62 Å and in all of the Co2–V2 pairs at 2.62 Å. The moments within atomic spheres, whose radii are about 0.4 of each atom's shortest bond and so grow with it, are V1 −2.54, V2 −2.48, Co1 2.15, Co2 1.63 μB. r²SCAN gives smaller moments or none. These came from a start with parallel high spins in r²SCAN0.", "r²SCAN had relaxed the crystal to 10.85 Å³ per atom.", "Band gap (r²SCAN0): none, so it is a metal."]}, "run_times": {"this_calculation": ["r²SCAN single point (24 atoms, 50 k-points, spin-polarised): 73 s on 4 vCPUs (AMD EPYC).", "r²SCAN single point, 46 runs (24 atoms, 147 k-points, spin-polarised, light settings): 16 s to 7.9 min each on 16 vCPUs, summing to 1.8 h.", "r²SCAN single point, 35 runs (spin-polarised, light settings): from 1.8 min to 27 min (both of those: 24 atoms, 147 k-points) on 32 vCPUs, summing to 3.4 h.", "r²SCAN relaxation, 3 runs (spin-polarised): from 27 s (24 atoms, 192 k-points, 5 steps) to 89 s (48 atoms, 128 k-points, 6 steps) on 16 vCPUs, summing to 2.6 min.", "r²SCAN single point, 3 runs (24 atoms): from 11 s (147 k-points, light settings) to 42 s (50 k-points, spin-polarised) on 4 vCPUs (AMD EPYC), summing to 80 s.", "r²SCAN single point, 9 runs (spin-polarised): from 14 s (24 atoms, 147 k-points, light settings) to 1.9 min (48 atoms, 200 k-points) on 16 vCPUs, summing to 6.5 min.", "r²SCAN single point, with its SCF unconverged, 23 runs (spin-polarised, light settings): from 2.5 min to 20 min (both of those: 24 atoms, 147 k-points) on 16 vCPUs, summing to 2.8 h.", "r²SCAN0 single point, 4 runs (24 atoms, 50 k-points, spin-polarised): 13 to 25 min each on 32 vCPUs, summing to 70 min.", "r²SCAN0 relaxation, 3 runs (24 atoms, 50 k-points, spin-polarised): from 28 min (3 steps) to 51 min (9 steps) on 32 vCPUs, summing to 1.8 h.", "Together these used 282 vCPU-hours."]}}